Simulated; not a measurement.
{"formula": "BiPtTe", "space_group": "P3m1", "property": "plasma frequency and Fermi velocity", "method": {"name": "r²SCAN+rVV10", "program": "The DFT code and BoltzTraP2 26.3.1", "known_error": "In our tests on 28 metals, its plasma frequencies missed the measured ones by 13% in the median and were mostly too high, most of all in the magnets Fe and FeSn, at 1.7 and 2.6 times the measured."}, "notes": ["BoltzTraP2 interpolated the bands from 336 irreducible k-points. The sums over the Fermi surface are at 300 K, without spin–orbit coupling. The plasma frequency is Drude's, unscreened. All electrons are taken to have one mean free path λ, which isn't calculated. Correlations that make electrons heavier are left out."], "values": {"plasma_frequency_eV": 5.88, "rms_fermi_velocity_1e5_m_per_s": 8.59, "resistivity_times_mean_free_path_1e-16_ohm_m2": 13.3, "lowest_plasma_frequency_eV": 4.69, "highest_plasma_frequency_eV": 6.4, "resistivity_times_mean_free_path_along_best_axis_1e-16_ohm_m2": 11.3, "resistivity_times_mean_free_path_along_worst_axis_1e-16_ohm_m2": 20.2}, "structure": {"cell": {"a": 4.1, "c": 5.317}, "sites": [["Bi", "1a", 0, 0, 0], ["Pt", "1b", "1/3", "2/3", 0.2711], ["Te", "1c", "2/3", "1/3", 0.5129]], "relaxed_in": "r²SCAN+rVV10", "starting_structure": "a calculated one from the Alexandria database"}, "ground_state": {"method": "r²SCAN+rVV10", "program": "dft", "energy_above_hull_meV_per_atom": 12, "magnetic_order": "none"}, "notes_on_the_results": {"notes": ["The plasma frequency is 6.40 eV in the ab plane and 4.69 along c, with a root mean square of 5.88. On their own k-mesh, these sums have 0.46 states per eV and atom at the Fermi level.", "The resistivity times λ is 11.3 × 10⁻¹⁶ Ω m² in the ab plane and 20.2 along c, with a harmonic mean of 13.3.", "The remaining notes are on the crystal's structure and ground state.", "The crystal lies 12 meV per atom above another structure of this formula, one from the Materials Project in space group P2_13."]}, "run_times": {"this_property": ["r²SCAN+rVV10 single point with band energies, 3 runs (3 atoms, 800 k-points): from 13 s (bands at 101 k-points) to 19 s (bands at 320 k-points) on 4 vCPUs (AMD EPYC), summing to 50 s.", "BoltzTraP2, band interpolation and Boltzmann transport, 2 runs (3 atoms, 3 bands): 7 s (101 irreducible k-points) and 8 s (336 irreducible k-points) on 4 vCPUs (AMD EPYC).", "Together these used 4.3 vCPU-minutes."]}}